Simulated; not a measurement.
{"title": "Selective deposition: Ru(tmm)(CO)₃ [tricarbonyl(trimethylenemethane)ruthenium] on a layer of the inhibitor SiMe₂(NMe₂)₂ [bis(dimethylamino)dimethylsilane] on Cu₂O(100) with 5.6 bridging OH per nm² (a model of copper's native oxide)", "layer": {"each_molecule_binds_by": "SiMe₂(NMe₂)₂ + H* → SiC₄H₁₂N* + C₂H₇N", "molecules_in_the_full_cell": 2, "molecules_per_nm2": 1.4, "note": "The layer is taken as given here, whether or not it would form and last at a process's temperature."}, "notation": "A star marks what is bound to the surface, and an inhibitor's group is written as its formula in square brackets.", "series": [{"series": "Selective deposition: Ru(tmm)(CO)₃ [tricarbonyl(trimethylenemethane)ruthenium] on a layer of SiMe₂(NMe₂)₂ [bis(dimethylamino)dimethylsilane] on each surface", "what_changes": "the surface"}, {"series": "Selective deposition: each precursor on a layer of SiMe₂(NMe₂)₂ [bis(dimethylamino)dimethylsilane] on Cu₂O(100) with 5.6 bridging OH per nm² (a model of copper's native oxide)", "what_changes": "the precursor"}, {"series": "Selective deposition: Ru(tmm)(CO)₃ [tricarbonyl(trimethylenemethane)ruthenium] on a layer of each inhibitor on Cu₂O(100) with 5.6 bridging OH per nm² (a model of copper's native oxide)", "what_changes": "the inhibitor"}], "method": {"slab": "The slab was cut from the bulk crystal, with 4 planes of Cu, and an H on each outer O of both sides, so that every Cu is Cu(I) with two bonds. The whole slab was relaxed, and its lower half then held. Three anneals of 1.5 ps from 550 K in r²SCAN+rVV10 found no lower form. Learned potentials proposed the layer's packing. For this record DFT relaxed all but the 56 held atoms of the slab's 154 (Cu₆₄Si₂C₈H₃₈N₂O₄₀), in a periodic cell of 11.96 by 11.96 Å at 90° (1.43 nm²) that is 30 Å high. Those atoms and that height are the full layer's.", "dft": "Plane-wave PAW DFT, with a cutoff of 540 eV (around which the plane waves fade out), the Γ point alone, Gaussian smearing of 0.01 eV and a dipole correction. Each gas is one molecule in a box, at the same cutoff. Structures were converged on r²SCAN+rVV10's own forces, to 0.05 eV/Å, or at worst 0.1, unless a doubt says otherwise, by our optimiser, in which a learned potential only chooses the next point. Each energy is then a single point with a search for lower electronic states, magnetic ones included. The values in HSE06-D3(BJ), optB88-vdW and rev-vdW-DF2 are such single points on r²SCAN+rVV10's structures, and not those methods' own minima or saddles.", "search": "The structures were proposed by the potential PET-MAD (PET-MAD-S 1.6, learned from r²SCAN without spin), with D3(BJ) added. For binding, the whole precursor was dropped on the layer from up to 32 starts, and the lowest were briefly annealed with the layer. A reaction's own start counts as bound too, unless the potential's way in to it has a hump that would hinder it. A lower start behind such a hump is noted, or listed as a reaction if it binds by over 1.8 eV. Each search's energies count from the lowest, in DFT, of a few forms of the layer alone, among them any lower one that it had itself made. These reactions were searched, unless a note says otherwise: the sort that is fastest on the clean face and up to two others, at the roomiest places that the layer leaves, and the likeliest of a few sorts of attack on the inhibitor. For each, the precursor was lowered into the layer from up to 32 starts, held with its bonds half made, and annealed. The lowest structures were climbed to saddles, or scanned along those bonds. Where the top was low, the precursor was also drawn back out by stages, to look for a higher point on its way in. DFT then converged the best path's top and its products, but didn't follow the path between them. A saddle has a negative curvature in DFT along the reacting bonds, and may have soft unstable motions besides. Where none was reached, the top is a structure that springs held, without the springs' energy, which can lie above or below the true saddle. Where the way in has a top too, the values are for the one whose free energy at 500 K is estimated to be higher, and each rate takes whichever is higher by its own method and temperature. A second learned potential also annealed some of the best structures, and its structure is used where DFT found that clearly lower. A lower pose or path, or another reaction altogether, may exist.", "states": "All of these are r²SCAN+rVV10's, unless a key names another method. An atom's number is its place in the cell, and a bonded neighbour is any atom within about 1.3 times the sum of the covalent radii, which at a saddle can be a mere contact. Energies count from the surface before the step, with any arriving gas far away. A slab's gap and edges are those of the whole thin slab at its k-points, surface states and underside included, so they aren't the material's own. The dipole is the whole cell's, and is positive where its positive end is on top. The room above a site is the mean distance to the inhibitors' nearest heavy atom from points 1.5, 3 and 4.5 Å above it, each counted up to 6 Å. Positions are those of the precursor and the atoms that hold it, with the vacuum along +z.", "rates": "Rates are by transition-state theory, from each named method's energies on r²SCAN+rVV10's structures, with a value for each temperature. The spread is the range of the methods' logarithms. rev-vdW-DF2 and optB88-vdW are close kin, so their agreement shows little. Gases are ideal, with their translation, rigid rotation, symmetry number and spin. Calculated vibrations are r²SCAN+rVV10's harmonic ones, of the whole molecule and of the surface's light atoms that it engages. A small imaginary one counts as real, and any under 50 cm⁻¹ is raised to that. Estimated vibrations come from a rule of ours, which turns a gas's rigid motions into soft vibrations and is fitted to calculated ones, so their prefactors are only typical ones. On 919 calculated states, most of them outside that fit, it misses the free energy's thermal part by 12% on average (about 13-fold in a rate at 280 °C), and by far more with bulky ligands, so it's shifted to match a like calculated state where there is one. For a bulky precursor that is bonded or reacting on an insulator's layer, that shift instead comes from fits of ours to how tightly its structure is held, made on about 4,000 calculated states. With each face left out in turn, they miss those states' thermal part by 5% on average (about threefold in a rate at 250 °C). They're less sure in the most crowded states, and at a top that is no saddle. Every site is taken to cover 0.2 nm², to match the calculated one, to ignore its neighbours and to trap each molecule that strikes it while it's empty. Desorption follows from that by detailed balance. “At once” marks a constant over kT/h, about 10¹³ s⁻¹, where this theory fails and no spread is given. A reaction's rate is how fast an unreacted site is converted for good, if that were its only reaction. A product can fall back until its by-product leaves, or until a further step uses it up, which is assumed to take a second. Only the time that a site spends unreacted is counted, so a rate can exceed that step's. The rate includes the wait for a molecule, so it can't exceed the collisions, and methods that all reach that limit may still differ on the barrier. Tunnelling, other conformers and a weakly bound molecule's free gliding are left out, so the spread isn't the whole error. These are single steps on an ideal face, and not rates of growth."}, "known_errors": ["This method's transition states missed our check against measurements: r²SCAN+rVV10 put 18 of 19, mostly of small molecules on silicon and metals, lower against the gas than experiments do, and was off by 0.38 eV on average (76% of their mean size, or 3.7 decades in a rate at 250 °C), and rev-vdW-DF2 by 0.30 eV (59%). A second check judged r²SCAN+rVV10's mean errors by pass marks that we fixed beforehand. Its measurements are mostly of small molecules, and its desorptions mostly of weakly bound ones, near 200 K. The 55 free-energy barriers to desorption from metals were 22% off, mostly too high, which passes, but is no better than guessing one value for all (rev-vdW-DF2 was 30% off, mostly too low, and misses). Without Au and Ag r²SCAN+rVV10's error is 32%, which would miss. The 31 on bare oxides and graphite were 18% off, which passes (rev-vdW-DF2 was 29% off, and misses). The 20 prefactors of desorption were 1.5 decades off, mostly too high, which only just passes, but is no better than guessing one value for all. The 16 free-energy barriers to a first reaction on metals were 26% off, mostly too low, which misses (rev-vdW-DF2 was 26% off, mostly too low, and misses). The 14 free-energy barriers to a layer's decomposition on metals were 51% off, mostly too high, which misses, and is no better than guessing one value for all (rev-vdW-DF2 was 50% off, and misses). The worst was four times too high, in a perfect layer that left its fragments no free site, and 3 more layers gave no value. The 10 chances that a precursor reacts at a collision were 4.2 decades off, too high in 8, which misses, and is no better than guessing one value for all (rev-vdW-DF2 was 4.0 decades off, too high in 8, and misses). About half of those references are our estimates from the dose that saturates a face, whereas the calculation is for its best site. The 12 chances that H₂ or CH₄ reacts at a collision with a metal were 1.6 decades off, too high in 12, which passes (rev-vdW-DF2 was 1.0 decades off, too high in 10, and passes). The 43 full layers' densities were 27% off, which misses. On metals the outcome was right for 42 of 43 molecules that react on heating, and 18 of 27 that leave whole, which misses. Another 5 of its slowest cases hadn't ended. No rate was checked for a precursor of Mo, Ru or Hf, on a native oxide, or for any precursor on a layer.", "The layer is one packing in a small periodic cell, on an ideal slab, and a missing molecule repeats in every cell. A real layer has a range of gaps, and boundaries and dirt, and can spread aside to make room. A co-reactant can also change it, as by hydrolysing a silane's remaining ligands. So these numbers don't say whether a real film grows. No barrier in a layer has been checked against a measurement.", "Forty cases on layers were searched again, from another seed and with twice the effort. In r²SCAN+rVV10, 76 bound states moved by 0.06 eV on average (5% of the binding), and three were lower by 0.2 to 0.9 eV. 126 reactions' tops moved by 0.15 eV (13% of their mean distance from the gas's level): 12 were lower by 0.2 to 1.3 eV, and 14 higher by 0.2 to 1.0. So the fastest rate at 250 °C moved over a hundredfold on 17 of 75 faces. Both searches share their potentials and their rules for sites, and can miss the same path.", "Outside the rates, energies are electronic ones, extrapolated to no smearing, with no zero-point, thermal or entropy terms and no spin–orbit coupling. They hold for this slab and coverage, and the slab's size wasn't varied for this case.", "These are calculated steps on ideal slabs, and no forecast of whether or where a film grows, even where the methods agree. A rule that we built on such steps called 22 of 50 published cases of selective deposition rightly (44%), where always saying “no selectivity” gets 25."], "doubts": ["A real native oxide is disordered, can have Cu(II) at its top, and has the metal beneath it. This slab has none of those, and no Cu that lacks a bond."], "on_the_full_layer": {"the_layer_alone": {"room_above_the_roomiest_site_Å": 3.9, "gap_eV": {"r²SCAN+rVV10": 1.16, "HSE06-D3(BJ)": 2.4}, "band_edges_from_the_vacuum_eV": {"r²SCAN+rVV10": {"highest_filled": -3.71, "lowest_empty": -2.55}, "HSE06-D3(BJ)": {"highest_filled": -4.47, "lowest_empty": -2.07}}, "dipole_e_Å": 0.36}, "binding": {"value": {"quantity": "adsorption energy of the whole precursor, which is negative where it binds", "eV": {"r²SCAN+rVV10": -0.71, "HSE06-D3(BJ)": -0.71, "optB88-vdW": -0.76, "rev-vdW-DF2": -0.5}, "agreement": "The slab's 4 methods with dispersion agree on the sign, and span 0.26 eV, or 37% of r²SCAN+rVV10's value."}, "held_by": "no bond or hydrogen bond, going by distances", "shortest_distances_Å": {"its C to the face's H": 2.19}, "height_of_its_Ru_above_the_undisturbed_layer's_highest_heavy_atom_Å": 1.1, "bader_charge_of_the_bound_molecule_e": -0.01}, "reactions": [{"sort": "loss of its CO to the gas", "equation": "Ru(tmm)(CO)₃ → Ru(tmm)(CO)₂* + CO", "outcome": "DFT converged a saddle, which in the learned potential leads from the whole precursor to the products. On the way in between the inhibitors, the potential found no hump that lay above both its own top of the reaction and a level 1.1 eV under the gas.", "values": [{"quantity": "energy of the saddle, from the layer and the gas apart", "eV": {"r²SCAN+rVV10": 0.91, "HSE06-D3(BJ)": 1.33, "optB88-vdW": 1.05, "rev-vdW-DF2": 1.37}, "agreement": "The slab's 4 methods with dispersion agree on the sign, and span 0.46 eV, or 51% of r²SCAN+rVV10's value."}, {"quantity": "barrier, from the bound precursor to the saddle", "eV": {"r²SCAN+rVV10": 1.62, "HSE06-D3(BJ)": 2.04, "optB88-vdW": 1.81, "rev-vdW-DF2": 1.87}, "agreement": "The slab's 4 methods with dispersion span 0.42 eV, or 26% of r²SCAN+rVV10's value."}, {"quantity": "that top less the same reaction's on the clean face, each from its own reactants apart, in its own cell and at its own best site, which needn't be the same one", "eV": {"r²SCAN+rVV10": 0.45, "HSE06-D3(BJ)": 0.31, "optB88-vdW": 0.38, "rev-vdW-DF2": 0.45}, "agreement": "The slab's 4 methods with dispersion agree on the sign, and span 0.14 eV, or 31% of r²SCAN+rVV10's value."}, {"quantity": "reaction energy with all the products on the surface, from the layer and the gas apart", "eV": {"r²SCAN+rVV10": 0.68, "HSE06-D3(BJ)": 1.08, "optB88-vdW": 0.9, "rev-vdW-DF2": 1.21}, "agreement": "The slab's 4 methods with dispersion agree on the sign, and span 0.53 eV, or 78% of r²SCAN+rVV10's value."}, {"quantity": "reaction energy with its last product in the gas, from the layer and the gas apart", "eV": {"r²SCAN+rVV10": 1.05, "HSE06-D3(BJ)": 1.11, "optB88-vdW": 1.14, "rev-vdW-DF2": 1.43}, "agreement": "The slab's 4 methods with dispersion agree on the sign, and span 0.38 eV, or 36% of r²SCAN+rVV10's value."}], "states": [{"state": "the reaction's top", "energy_eV": 0.91, "lengths_Å": {"Ru155–O103": 2.85, "Ru155–C168": 3.18}, "height_of_its_Ru_above_the_undisturbed_layer's_highest_heavy_atom_Å": -0.4, "bonded_neighbours_Å": {"O103": "H117 0.96, Cu87 1.86, Cu95 1.93", "Ru155": "C170 1.88, C166 1.89, C157 2.07, C158 2.13, C156 2.25, C159 2.29", "C168": "O169 1.14, Cu95 1.77"}, "bader_charges_e": {"O103": -1.19, "Ru155": 0.82, "C168": 1.01}, "gap_eV": {"r²SCAN+rVV10": 1.15, "HSE06-D3(BJ)": 2.29}, "dipole_e_Å": 0.1}, {"state": "the products on the surface", "energy_eV": 0.68, "lengths_Å": {"Ru155–O103": 2.31, "Ru155–C168": 3.93}, "height_of_its_Ru_above_the_undisturbed_layer's_highest_heavy_atom_Å": -0.7, "bonded_neighbours_Å": {"O103": "H117 0.97, Cu87 1.89, Cu95 2.02, Ru155 2.31", "Ru155": "C170 1.87, C166 1.88, C157 2.07, C158 2.16, C156 2.24, C159 2.29, O103 2.31", "C168": "O169 1.14, Cu95 1.79"}, "bader_charges_e": {"O103": -1.18, "Ru155": 0.9, "C168": 1.01}, "gap_eV": {"r²SCAN+rVV10": 1.15, "HSE06-D3(BJ)": 2.39}, "dipole_e_Å": -0.01}, {"state": "the surface without what leaves", "energy_eV": 1.05, "lengths_Å": {"Ru155–O103": 2.28}, "height_of_its_Ru_above_the_undisturbed_layer's_highest_heavy_atom_Å": -0.8, "bonded_neighbours_Å": {"O103": "H117 0.97, Cu95 1.87, Cu87 1.88, Ru155 2.28", "Ru155": "C166 1.87, C170 1.88, C157 2.08, C158 2.16, C156 2.25, C159 2.28, O103 2.28"}, "bader_charges_e": {"O103": -1.17, "Ru155": 0.91}, "gap_eV": {"r²SCAN+rVV10": 1.14, "HSE06-D3(BJ)": 2.37}, "dipole_e_Å": -0.02}], "positions_Å": {"the reaction's top": "Cu87 9.18 13.01 13.88; Cu95 9.17 9.67 15.10; O103 9.51 11.57 15.00; H117 10.30 11.79 15.50; Ru155 8.23 11.31 17.53; C156 6.15 11.72 16.78; C157 6.24 10.93 17.97; C158 6.82 11.61 19.10; C159 6.73 9.60 17.81; H160 5.96 11.22 15.84; H161 5.87 12.76 16.84; H162 7.02 11.02 19.99; H163 6.59 12.64 19.28; H164 6.93 9.00 18.69; H165 6.52 9.08 16.88; C166 8.91 13.07 17.45; O167 9.27 14.16 17.46; C168 9.13 8.47 16.41; O169 9.06 7.63 17.17; C170 9.52 10.63 18.72; O171 10.17 10.25 19.59"}}, {"sort": "addition of the face's O–H to its tmm ligand and its Ru", "equation": "O–H* + Ru(tmm)(CO)₃ → O–Ru(CO)₃(tmm·H)*"}, {"sort": "an attack at a lone pair of the inhibitor's N", "equation": "[C₄H₁₂NSi]* + Ru(tmm)(CO)₃ → [C₄H₁₂NSi]Ru(tmm)(CO)₂* + CO", "outcome": "DFT converged a saddle. On the way in between the inhibitors, the potential found no hump that lay above both its own top of the reaction and a level 1.1 eV under the gas.", "doubts": ["Some of these results are doubtful; see the notes after them."], "values": [{"quantity": "energy of the saddle, from the layer and the gas apart", "eV": {"r²SCAN+rVV10": 1.51, "HSE06-D3(BJ)": 1.56, "optB88-vdW": 1.33, "rev-vdW-DF2": 1.56}, "agreement": "The slab's 4 methods with dispersion agree on the sign, and span 0.23 eV, or 15% of r²SCAN+rVV10's value."}, {"quantity": "barrier, from the bound precursor to the saddle", "eV": {"r²SCAN+rVV10": 2.22, "HSE06-D3(BJ)": 2.26, "optB88-vdW": 2.09, "rev-vdW-DF2": 2.06}, "agreement": "The slab's 4 methods with dispersion span 0.20 eV, or 9% of r²SCAN+rVV10's value."}, {"quantity": "reaction energy with all the products on the surface, from the layer and the gas apart", "eV": {"r²SCAN+rVV10": 0.55, "HSE06-D3(BJ)": 0.52, "optB88-vdW": 0.42, "rev-vdW-DF2": 0.69}, "agreement": "The slab's 4 methods with dispersion agree on the sign, and span 0.27 eV, or 49% of r²SCAN+rVV10's value."}, {"quantity": "reaction energy with its last product in the gas, from the layer and the gas apart", "eV": {"r²SCAN+rVV10": 0.83, "HSE06-D3(BJ)": 0.82, "optB88-vdW": 0.74, "rev-vdW-DF2": 0.92}, "agreement": "The slab's 4 methods with dispersion agree on the sign, and span 0.18 eV, or 22% of r²SCAN+rVV10's value."}], "states": [{"state": "the reaction's top", "energy_eV": 1.51, "lengths_Å": {"Ru155–N129": 2.91, "Ru155–C166": 2.64}, "height_of_its_Ru_above_the_undisturbed_layer's_highest_heavy_atom_Å": 2.3, "bonded_neighbours_Å": {"N129": "C128 1.47, C130 1.47, Si119 1.78", "Ru155": "C168 1.87, C170 1.89, C157 2.08, C159 2.14, C156 2.26, C158 2.31", "C166": "O167 1.14"}, "bader_charges_e": {"N129": -1.42, "Ru155": 0.87, "C166": 1.09}, "gap_eV": {"r²SCAN+rVV10": 1.16, "HSE06-D3(BJ)": 2.4}, "dipole_e_Å": -0.14}, {"state": "the products on the surface", "energy_eV": 0.55, "lengths_Å": {"Ru155–N129": 2.29, "Ru155–C166": 5.51}, "height_of_its_Ru_above_the_undisturbed_layer's_highest_heavy_atom_Å": 1.8, "bonded_neighbours_Å": {"N129": "C128 1.48, C130 1.48, Si119 1.81, Ru155 2.29", "Ru155": "C168 1.87, C170 1.87, C157 2.07, C159 2.18, C158 2.26, C156 2.26, N129 2.29", "C166": "O167 1.13"}, "bader_charges_e": {"N129": -1.4, "Ru155": 0.89, "C166": 1.19}, "gap_eV": {"r²SCAN+rVV10": 1.16, "HSE06-D3(BJ)": 2.4}, "dipole_e_Å": -0.3}, {"state": "the surface without what leaves", "energy_eV": 0.83, "lengths_Å": {"Ru155–N129": 2.29}, "height_of_its_Ru_above_the_undisturbed_layer's_highest_heavy_atom_Å": 1.8, "bonded_neighbours_Å": {"N129": "C128 1.48, C130 1.48, Si119 1.81, Ru155 2.29", "Ru155": "C168 1.87, C170 1.88, C157 2.07, C159 2.18, C158 2.26, C156 2.26, N129 2.29"}, "bader_charges_e": {"N129": -1.39, "Ru155": 0.89}, "gap_eV": {"r²SCAN+rVV10": 1.16, "HSE06-D3(BJ)": 2.4}, "dipole_e_Å": -0.32}], "notes_on_the_results": {"doubts": ["Its saddle wasn't followed down to the reactants and the products."]}}], "not_searched": ["The clean face's reaction Ru(tmm)(CO)₃ → C₇H₅O₃Ru* + H*, by C–H scission wasn't searched here."], "rates": {"celsius": [150, 250, 350], "gas_pressure_Pa": 10, "log10_collisions_with_a_site_per_second": [4.2, 4.2, 4.1], "the_whole_molecule": {"vibrations": "estimated", "entropy_of_adsorption_J_per_mol_K_at_250_C_and_1_bar": -184, "desorption": {"log10_prefactor_per_second_at_250_C": 17.6, "arrhenius_activation_energy_eV_at_250_C": {"r²SCAN+rVV10": 0.6, "optB88-vdW": 0.65, "HSE06-D3(BJ)": 0.59}, "log10_rate_constant_per_second": {"r²SCAN+rVV10": [10.4, 11.8, 12.7], "rev-vdW-DF2": ["at once", "at once", "at once"], "optB88-vdW": [9.8, 11.3, 12.3], "HSE06-D3(BJ)": [10.5, 11.8, 12.7]}}, "log10_share_of_sites_taken_if_it_did_not_react": {"r²SCAN+rVV10": [-6.2, -7.6, -8.6], "rev-vdW-DF2": [-8.7, -9.7, -10.3], "optB88-vdW": [-5.6, -7.2, -8.2], "HSE06-D3(BJ)": [-6.2, -7.7, -8.6], "spread": [3.1, 2.5, 2.1]}}, "reactions": [{"equation": "Ru(tmm)(CO)₃ → Ru(tmm)(CO)₂* + CO", "vibrations": "calculated and estimated", "over_its_transition_state_from_the_bound_molecule": {"log10_prefactor_per_second_at_250_C": 12.3, "arrhenius_activation_energy_eV_at_250_C": {"r²SCAN+rVV10": 1.61, "rev-vdW-DF2": 1.85, "optB88-vdW": 1.79, "HSE06-D3(BJ)": 2.02}, "log10_rate_constant_per_second": {"r²SCAN+rVV10": [-6.8, -3.1, -0.7], "rev-vdW-DF2": [-9.7, -5.5, -2.6], "optB88-vdW": [-8.9, -4.9, -2.1], "HSE06-D3(BJ)": [-11.8, -7.2, -4.0], "spread": [5.0, 4.1, 3.3]}}, "log10_reverse_rate_constant_per_second": {"r²SCAN+rVV10": [10.0, 10.5, 10.9], "rev-vdW-DF2": [10.9, 11.3, 11.5], "optB88-vdW": [11.1, 11.4, 11.6], "HSE06-D3(BJ)": [9.8, 10.4, 10.8], "spread": [1.3, 1.0, 0.8]}, "desorption_of_its_by_product": {"log10_rate_constant_per_second": {"r²SCAN+rVV10": [12.7, "at once", "at once"], "rev-vdW-DF2": ["at once", "at once", "at once"], "optB88-vdW": ["at once", "at once", "at once"], "HSE06-D3(BJ)": ["at once", "at once", "at once"]}}, "log10_chance_that_a_colliding_molecule_reacts_before_it_leaves": {"r²SCAN+rVV10": [-17.2, -14.9, -13.4], "rev-vdW-DF2": [-22.6, -19.3, -17.1], "optB88-vdW": [-18.8, -16.2, -14.4], "HSE06-D3(BJ)": [-22.2, -19.0, -16.8], "spread": [5.4, 4.4, 3.7]}, "log10_rate_per_site_per_second_if_it_were_the_only_reaction": {"r²SCAN+rVV10": [-13.0, -10.8, -9.2], "rev-vdW-DF2": [-18.4, -15.2, -12.9], "optB88-vdW": [-14.6, -12.0, -10.3], "HSE06-D3(BJ)": [-18.0, -14.8, -12.6], "spread": [5.4, 4.4, 3.7]}}, {"equation": "O–H* + Ru(tmm)(CO)₃ → O–Ru(CO)₃(tmm·H)*"}, {"equation": "[C₄H₁₂NSi]* + Ru(tmm)(CO)₃ → [C₄H₁₂NSi]Ru(tmm)(CO)₂* + CO, where the inhibitor's group is in square brackets", "vibrations": "estimated", "over_its_transition_state_from_the_bound_molecule": {"log10_prefactor_per_second_at_250_C": 13.1, "log10_rate_constant_per_second": {"r²SCAN+rVV10": [-13.1, -8.1, -4.7], "rev-vdW-DF2": [-11.2, -6.6, -3.4], "optB88-vdW": [-11.6, -6.9, -3.7], "HSE06-D3(BJ)": [-13.6, -8.5, -5.0], "spread": [2.4, 1.9, 1.6]}}, "log10_rate_per_site_per_second_if_it_were_the_only_reaction": {"r²SCAN+rVV10": [-19.3, -15.7, -13.3], "rev-vdW-DF2": [-19.9, -16.2, -13.7], "optB88-vdW": [-17.2, -14.0, -11.9], "HSE06-D3(BJ)": [-19.8, -16.2, -13.7], "spread": [2.7, 2.2, 1.8]}}]}}, "on_the_layer_with_one_molecule_missing": {"the_layer_alone": {"room_above_the_roomiest_site_Å": 6.0, "gap_eV": {"r²SCAN+rVV10": 1.15, "HSE06-D3(BJ)": 2.4}, "band_edges_from_the_vacuum_eV": {"r²SCAN+rVV10": {"highest_filled": -3.91, "lowest_empty": -2.76}, "HSE06-D3(BJ)": {"highest_filled": -4.67, "lowest_empty": -2.27}}, "dipole_e_Å": 0.2}, "binding": {"value": {"quantity": "adsorption energy of the whole precursor, which is negative where it binds", "eV": {"r²SCAN+rVV10": -0.78, "HSE06-D3(BJ)": -0.78, "optB88-vdW": -0.82, "rev-vdW-DF2": -0.57}, "agreement": "The slab's 4 methods with dispersion agree on the sign, and span 0.25 eV, or 32% of r²SCAN+rVV10's value."}, "held_by": "hydrogen bonding of its O to the face's H", "shortest_distances_Å": {"its O to the face's H": 2.2}, "height_of_its_Ru_above_the_undisturbed_layer's_highest_heavy_atom_Å": 0.4, "bader_charge_of_the_bound_molecule_e": -0.03}, "reactions": [{"sort": "loss of its CO to the gas", "equation": "Ru(tmm)(CO)₃ → Ru(tmm)(CO)₂* + CO", "outcome": "DFT converged a saddle. On the way in between the inhibitors, the potential found no hump that lay above both its own top of the reaction and a level 1.1 eV under the gas.", "doubts": ["Some of these results are doubtful; see the notes after them."], "values": [{"quantity": "energy of the saddle, from the layer and the gas apart", "eV": {"r²SCAN+rVV10": 0.46, "HSE06-D3(BJ)": 0.77, "optB88-vdW": 0.46, "rev-vdW-DF2": 0.75}, "agreement": "The slab's 4 methods with dispersion agree on the sign, and span 0.31 eV, or 67% of r²SCAN+rVV10's value."}, {"quantity": "barrier, from the bound precursor to the saddle", "eV": {"r²SCAN+rVV10": 1.24, "HSE06-D3(BJ)": 1.54, "optB88-vdW": 1.27, "rev-vdW-DF2": 1.32}, "agreement": "The slab's 4 methods with dispersion span 0.30 eV, or 24% of r²SCAN+rVV10's value."}, {"quantity": "that top less the same reaction's on the clean face, each from its own reactants apart, in its own cell and at its own best site, which needn't be the same one", "eV": {"r²SCAN+rVV10": 0.0, "HSE06-D3(BJ)": -0.26, "optB88-vdW": -0.21, "rev-vdW-DF2": -0.17}, "agreement": "The slab's 4 methods with dispersion span 0.26 eV."}, {"quantity": "reaction energy with all the products on the surface, from the layer and the gas apart", "eV": {"r²SCAN+rVV10": -0.08, "HSE06-D3(BJ)": 0.14, "optB88-vdW": -0.01, "rev-vdW-DF2": 0.3}, "agreement": "The slab's 4 methods with dispersion disagree on the sign, and span 0.38 eV, about a value near zero."}, {"quantity": "reaction energy with its last product in the gas, from the layer and the gas apart", "eV": {"r²SCAN+rVV10": 0.47, "HSE06-D3(BJ)": 0.32, "optB88-vdW": 0.38, "rev-vdW-DF2": 0.66}, "agreement": "The slab's 4 methods with dispersion agree on the sign, and span 0.34 eV, or 72% of r²SCAN+rVV10's value."}], "states": [{"state": "the reaction's top", "energy_eV": 0.46, "lengths_Å": {"Ru138–O100": 2.85, "Ru138–C149": 3.16}, "height_of_its_Ru_above_the_undisturbed_layer's_highest_heavy_atom_Å": -0.6, "bonded_neighbours_Å": {"O100": "H116 0.97, Cu92 1.86, Cu84 1.89", "Ru138": "C151 1.87, C153 1.88, C140 2.08, C142 2.14, C139 2.27, C141 2.29, Cu84 2.94", "C149": "O150 1.14, Cu84 1.78"}, "bader_charges_e": {"O100": -1.19, "Ru138": 0.79, "C149": 1.03}, "gap_eV": {"r²SCAN+rVV10": 0.75, "HSE06-D3(BJ)": 1.75}, "dipole_e_Å": 0.28}, {"state": "the products on the surface", "energy_eV": -0.08, "lengths_Å": {"Ru138–O100": 2.28, "Ru138–C149": 3.91}, "height_of_its_Ru_above_the_undisturbed_layer's_highest_heavy_atom_Å": -1.1, "bonded_neighbours_Å": {"O100": "H116 0.97, Cu92 1.88, Cu84 2.06, Ru138 2.28", "Ru138": "C151 1.87, C153 1.87, C140 2.08, C142 2.16, C139 2.26, C141 2.30, O100 2.28", "C149": "O150 1.14, Cu84 1.78"}, "bader_charges_e": {"O100": -1.18, "Ru138": 0.91, "C149": 1.06}, "gap_eV": {"r²SCAN+rVV10": 1.16, "HSE06-D3(BJ)": 2.4}, "dipole_e_Å": 0.06}, {"state": "the surface without what leaves", "energy_eV": 0.47, "lengths_Å": {"Ru138–O100": 2.25}, "height_of_its_Ru_above_the_undisturbed_layer's_highest_heavy_atom_Å": -1.0, "bonded_neighbours_Å": {"O100": "H116 0.97, Cu92 1.88, Cu84 1.88, Ru138 2.25", "Ru138": "C153 1.87, C151 1.87, C140 2.07, C142 2.16, C139 2.26, C141 2.28, O100 2.25"}, "bader_charges_e": {"O100": -1.17, "Ru138": 0.92}, "gap_eV": {"r²SCAN+rVV10": 1.14, "HSE06-D3(BJ)": 2.38}, "dipole_e_Å": 0.05}], "positions_Å": {"the reaction's top": "Cu84 6.36 5.08 14.98; Cu92 6.00 1.76 13.65; O100 6.18 3.20 14.81; H116 6.51 2.76 15.60; Ru138 5.11 3.87 17.36; C139 7.10 3.99 18.45; C140 6.30 2.84 18.70; C141 6.18 1.87 17.66; C142 5.05 3.13 19.37; H143 7.14 4.78 19.19; H144 7.95 3.91 17.78; H145 5.51 1.04 17.80; H146 7.06 1.66 17.04; H147 4.35 2.32 19.51; H148 5.04 3.91 20.12; C149 6.79 6.29 16.22; O150 7.03 7.08 17.00; C151 4.46 5.56 17.86; O152 4.05 6.54 18.30; C153 3.41 3.24 16.85; O154 2.33 2.84 16.77"}, "notes_on_the_results": {"doubts": ["Its saddle wasn't followed down to the reactants and the products."]}}, {"sort": "addition of the face's O–H to its tmm ligand and its Ru", "equation": "O–H* + Ru(tmm)(CO)₃ → O–Ru(CO)₃(tmm·H)*"}, {"sort": "an attack at a lone pair of the inhibitor's N", "equation": "[C₄H₁₂NSi]* + Ru(tmm)(CO)₃ → [C₄H₁₂NSi]Ru(tmm)(CO)₂* + CO", "outcome": "DFT converged a saddle. On the way in between the inhibitors, the potential found no hump that lay above both its own top of the reaction and a level 1.1 eV under the gas.", "doubts": ["Some of these results are doubtful; see the notes after them."], "values": [{"quantity": "energy of the saddle, from the layer and the gas apart", "eV": {"r²SCAN+rVV10": 1.48, "HSE06-D3(BJ)": 1.53, "optB88-vdW": 1.35, "rev-vdW-DF2": 1.56}, "agreement": "The slab's 4 methods with dispersion agree on the sign, and span 0.21 eV, or 14% of r²SCAN+rVV10's value."}, {"quantity": "barrier, from the bound precursor to the saddle", "eV": {"r²SCAN+rVV10": 2.26, "HSE06-D3(BJ)": 2.31, "optB88-vdW": 2.17, "rev-vdW-DF2": 2.13}, "agreement": "The slab's 4 methods with dispersion span 0.18 eV, or 8% of r²SCAN+rVV10's value."}, {"quantity": "reaction energy with all the products on the surface, from the layer and the gas apart", "eV": {"r²SCAN+rVV10": 0.5, "HSE06-D3(BJ)": 0.6, "optB88-vdW": 0.47, "rev-vdW-DF2": 0.69}, "agreement": "The slab's 4 methods with dispersion agree on the sign, and span 0.22 eV, or 44% of r²SCAN+rVV10's value."}, {"quantity": "reaction energy with its last product in the gas, from the layer and the gas apart", "eV": {"r²SCAN+rVV10": 0.88, "HSE06-D3(BJ)": 0.85, "optB88-vdW": 0.82, "rev-vdW-DF2": 0.97}, "agreement": "The slab's 4 methods with dispersion agree on the sign, and span 0.15 eV, or 17% of r²SCAN+rVV10's value."}], "states": [{"state": "the reaction's top", "energy_eV": 1.48, "lengths_Å": {"Ru138–N130": 2.9, "Ru138–C149": 2.67}, "height_of_its_Ru_above_the_undisturbed_layer's_highest_heavy_atom_Å": 2.3, "bonded_neighbours_Å": {"N130": "C129 1.46, C131 1.47, Si120 1.77", "Ru138": "C153 1.87, C151 1.89, C140 2.08, C142 2.14, C141 2.25, C139 2.32", "C149": "O150 1.14"}, "bader_charges_e": {"N130": -1.44, "Ru138": 0.87, "C149": 1.11}, "gap_eV": {"r²SCAN+rVV10": 1.15, "HSE06-D3(BJ)": 2.4}, "dipole_e_Å": -0.2}, {"state": "the products on the surface", "energy_eV": 0.5, "lengths_Å": {"Ru138–N130": 2.3, "Ru138–C149": 7.13}, "height_of_its_Ru_above_the_undisturbed_layer's_highest_heavy_atom_Å": 1.8, "bonded_neighbours_Å": {"N130": "C129 1.48, C131 1.48, Si120 1.80, Ru138 2.30", "Ru138": "C151 1.87, C153 1.88, C140 2.07, C142 2.18, C141 2.26, C139 2.26, N130 2.30", "C149": "O150 1.13"}, "bader_charges_e": {"N130": -1.4, "Ru138": 0.89, "C149": 1.06}, "gap_eV": {"r²SCAN+rVV10": 1.16, "HSE06-D3(BJ)": 2.4}, "dipole_e_Å": -0.54}, {"state": "the surface without what leaves", "energy_eV": 0.88, "lengths_Å": {"Ru138–N130": 2.3}, "height_of_its_Ru_above_the_undisturbed_layer's_highest_heavy_atom_Å": 1.8, "bonded_neighbours_Å": {"N130": "C129 1.48, C131 1.48, Si120 1.80, Ru138 2.30", "Ru138": "C151 1.87, C153 1.88, C140 2.07, C142 2.18, C141 2.26, C139 2.26, N130 2.30"}, "bader_charges_e": {"N130": -1.4, "Ru138": 0.89}, "gap_eV": {"r²SCAN+rVV10": 1.15, "HSE06-D3(BJ)": 2.4}, "dipole_e_Å": -0.49}], "notes_on_the_results": {"doubts": ["Its saddle wasn't followed down to the reactants and the products."]}}], "not_searched": ["The clean face's reaction Ru(tmm)(CO)₃ → C₇H₅O₃Ru* + H*, by C–H scission wasn't searched here."], "rates": {"celsius": [150, 250, 350], "gas_pressure_Pa": 10, "log10_collisions_with_a_site_per_second": [4.2, 4.2, 4.1], "the_whole_molecule": {"vibrations": "estimated", "entropy_of_adsorption_J_per_mol_K_at_250_C_and_1_bar": -184, "desorption": {"log10_prefactor_per_second_at_250_C": 17.6, "arrhenius_activation_energy_eV_at_250_C": {"r²SCAN+rVV10": 0.67, "optB88-vdW": 0.71, "HSE06-D3(BJ)": 0.66}, "log10_rate_constant_per_second": {"r²SCAN+rVV10": [9.6, 11.1, 12.2], "rev-vdW-DF2": [12.1, "at once", "at once"], "optB88-vdW": [9.1, 10.8, 11.8], "HSE06-D3(BJ)": [9.6, 11.2, 12.2], "spread": [3.0, null, null]}}, "log10_share_of_sites_taken_if_it_did_not_react": {"r²SCAN+rVV10": [-5.4, -7.0, -8.0], "rev-vdW-DF2": [-7.9, -9.0, -9.7], "optB88-vdW": [-4.9, -6.6, -7.7], "HSE06-D3(BJ)": [-5.4, -7.0, -8.0], "spread": [3.0, 2.4, 2.0]}}, "reactions": [{"equation": "Ru(tmm)(CO)₃ → Ru(tmm)(CO)₂* + CO", "vibrations": "calculated and estimated", "over_its_transition_state_from_the_bound_molecule": {"log10_prefactor_per_second_at_250_C": 13.0, "arrhenius_activation_energy_eV_at_250_C": {"r²SCAN+rVV10": 1.22, "rev-vdW-DF2": 1.3, "optB88-vdW": 1.25, "HSE06-D3(BJ)": 1.52}, "log10_rate_constant_per_second": {"r²SCAN+rVV10": [-1.5, 1.3, 3.1], "rev-vdW-DF2": [-2.5, 0.4, 2.5], "optB88-vdW": [-2.0, 0.9, 2.8], "HSE06-D3(BJ)": [-5.2, -1.7, 0.7], "spread": [3.7, 3.0, 2.4]}}, "log10_reverse_rate_constant_per_second": {"r²SCAN+rVV10": [6.4, 7.6, 8.5], "rev-vdW-DF2": [7.5, 8.5, 9.2], "optB88-vdW": [7.3, 8.4, 9.1], "HSE06-D3(BJ)": [5.4, 6.8, 7.8], "spread": [2.1, 1.7, 1.4]}, "desorption_of_its_by_product": {"log10_prefactor_per_second_at_250_C": 15.7, "arrhenius_activation_energy_eV_at_250_C": {"r²SCAN+rVV10": 0.45, "optB88-vdW": 0.29}, "log10_rate_constant_per_second": {"r²SCAN+rVV10": [10.3, 11.3, 12.0], "rev-vdW-DF2": [12.6, "at once", "at once"], "optB88-vdW": [12.2, 12.9, "at once"], "HSE06-D3(BJ)": ["at once", "at once", "at once"]}}, "log10_chance_that_a_colliding_molecule_reacts_before_it_leaves": {"r²SCAN+rVV10": [-11.1, -9.9, -9.0], "rev-vdW-DF2": [-14.6, -12.7, -11.4], "optB88-vdW": [-11.1, -9.9, -9.0], "HSE06-D3(BJ)": [-14.8, -12.9, -11.5], "spread": [3.7, 3.0, 2.5]}, "log10_rate_per_site_per_second_if_it_were_the_only_reaction": {"r²SCAN+rVV10": [-6.9, -5.7, -4.9], "rev-vdW-DF2": [-10.4, -8.5, -7.3], "optB88-vdW": [-6.9, -5.7, -4.9], "HSE06-D3(BJ)": [-10.6, -8.7, -7.4], "spread": [3.7, 3.0, 2.5]}}, {"equation": "O–H* + Ru(tmm)(CO)₃ → O–Ru(CO)₃(tmm·H)*"}, {"equation": "[C₄H₁₂NSi]* + Ru(tmm)(CO)₃ → [C₄H₁₂NSi]Ru(tmm)(CO)₂* + CO, where the inhibitor's group is in square brackets", "vibrations": "estimated", "over_its_transition_state_from_the_bound_molecule": {"log10_prefactor_per_second_at_250_C": 13.2, "log10_rate_constant_per_second": {"r²SCAN+rVV10": [-13.4, -8.3, -4.9], "rev-vdW-DF2": [-11.9, -7.1, -3.8], "optB88-vdW": [-12.4, -7.5, -4.2], "HSE06-D3(BJ)": [-14.0, -8.8, -5.3], "spread": [2.1, 1.7, 1.5]}}, "log10_rate_per_site_per_second_if_it_were_the_only_reaction": {"r²SCAN+rVV10": [-18.8, -15.3, -12.9], "rev-vdW-DF2": [-19.7, -16.1, -13.5], "optB88-vdW": [-17.3, -14.1, -11.9], "HSE06-D3(BJ)": [-19.4, -15.8, -13.3], "spread": [2.4, 2.0, 1.6]}}]}}, "run_times": ["annealing of the layer with the learned potential PET-MAD and D3(BJ), 2 runs (137 to 154 atoms): 252 to 463 s each on 16 vCPUs (AMD EPYC).", "search for the precursor's poses on the layer with the learned potential PET-MAD and D3(BJ), 2 runs (154 to 171 atoms): 775 to 942 s each on 16 vCPUs (Intel Xeon).", "search for the precursor's reaction in the layer with the learned potential PET-MAD and D3(BJ), 6 runs (154 to 171 atoms): 1,558 to 3,488 s each on 16 vCPUs (AMD EPYC, Intel Xeon).", "r²SCAN+rVV10 relaxation of a molecule in the DFT code, with the learned potential PET-MAD choosing the steps, 2 runs (2 to 17 atoms): 14 to 42 s each on 8 vCPUs (AMD EPYC).", "r²SCAN+rVV10 single point of a molecule in the DFT code, with a search for lower electronic states, 2 runs (2 to 17 atoms): 18 to 45 s each on 8 vCPUs (AMD EPYC).", "r²SCAN+rVV10 relaxation, with the learned potential PET-MAD choosing the steps, 28 runs (137 to 171 atoms): 28 to 610 s each on 16 vCPUs (AMD EPYC, Intel Xeon).", "anneals by molecular dynamics, and relaxations with a learned potential, and not DFT, 10 runs (154 to 171 atoms): 64 to 209 s each on one shared H100.", "r²SCAN+rVV10 single point, with a search for lower electronic states, 20 runs (137 to 171 atoms): 151 to 1,371 s each on 16 vCPUs (AMD EPYC, Intel Xeon).", "r²SCAN+rVV10 search for a saddle in the DFT code, with the learned potential PET-MAD choosing the steps, 10 runs (154 to 171 atoms): 173 to 1,709 s each on 16 vCPUs (AMD EPYC, Intel Xeon).", "rev-vdW-DF2 single point, with a search for lower electronic states, 2 runs (137 to 154 atoms): 68 to 91 s each on 16 vCPUs (AMD EPYC).", "optB88-vdW single point, with a search for lower electronic states, 2 runs (137 to 154 atoms): 116 to 381 s each on 16 vCPUs (Intel Xeon).", "HSE06-D3(BJ) single point, with a search for lower electronic states, 2 runs (137 to 154 atoms): 27 s each on one H100.", "rev-vdW-DF2 single point of a molecule in the DFT code, with a search for lower electronic states, 2 runs (2 to 17 atoms): 12 to 36 s each on 8 vCPUs (AMD EPYC).", "optB88-vdW single point of a molecule in the DFT code, with a search for lower electronic states, 2 runs (2 to 17 atoms): 10 to 38 s each on 8 vCPUs (AMD EPYC).", "HSE06-D3(BJ) single point of a molecule in the DFT code, with a search for lower electronic states (17 atoms): 16 s on one H200.", "HSE06-D3(BJ) single point of a molecule in the DFT code, with a search for lower electronic states (2 atoms): 11 s on 8 vCPUs (AMD EPYC).", "rev-vdW-DF2 single points on 9 structures in the DFT code, with a search for lower electronic states, 2 runs (154 to 171 atoms): 771 to 2,696 s each on 16 vCPUs (AMD EPYC, Intel Xeon).", "optB88-vdW single points on 9 structures in the DFT code, with a search for lower electronic states, 2 runs (154 to 171 atoms): 1,048 to 4,128 s each on 16 vCPUs (Intel Xeon).", "HSE06-D3(BJ) single points on 9 structures in the DFT code, with a search for lower electronic states, 2 runs (154 to 171 atoms): 8,281 to 20,349 s each on 16 vCPUs (AMD EPYC, Intel Xeon).", "r²SCAN+rVV10 force constants by finite differences in the DFT code, 9 runs (137 to 171 atoms): 319 to 7,318 s each on 16 vCPUs (AMD EPYC, Intel Xeon).", "r²SCAN+rVV10 force constants by finite differences in the DFT code (17 atoms): 810 s on 8 vCPUs (AMD EPYC)."]}